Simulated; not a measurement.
{"formula": "Ni4AlSi", "space_group": "C2/m", "property": "relaxed structure and formation energy", "method": {"name": "r²SCAN", "program": "dft", "known_error": "On alloys and other crystals with few anions or none in our tests, it missed measured formation enthalpies by 0.05 eV per atom and volumes by 1.5% on average. Its competing phases and elements may have used any of our builds. Put on one zero, their energies agreed within 0.13 meV per atom in nine of ten, but about one magnetic run in fifty ended in another state."}, "notes": ["A learned potential took the relaxation's first steps, and DFT finished it. No distortion of lower symmetry was looked for, except any that an order of spins or orbitals brings, so the crystal may be unstable against one.", "The hull is built from a list of measured and predicted phases of these elements, in the same method. Most of those were relaxed by a learned potential and then loosely by DFT, which in a few left the potential's cell as it was.", "In our tests the cohesive energies of 22 transition metals missed by 0.4 eV per atom on average, and a compound carries its elements' errors in proportion.", "The states at the Fermi level are averaged over about 0.1 eV.", "A label such as Ni1 counts that element's sites, in the structure's order.", "The formation energy is relative to ferromagnetic fcc Ni, fcc Al and diamond Si."], "structure": {"cell": {"a": 8.891, "b": 2.715, "c": 5.751, "beta": 109.07}, "sites": [["Ni", "4i", 0.336, 0, 0.1847], ["Ni", "4i", 0.3482, 0, 0.6573], ["Al", "2a", 0, 0, 0], ["Si", "2c", 0, 0, 0.5]], "relaxed_in": "r²SCAN", "before_relaxation": {"source": "a calculated one from the Alexandria database", "space_group": "C2/m", "cell": {"a": 9.017, "b": 2.778, "c": 5.716, "beta": 108.61}, "sites": [["Ni", "4i", 0.3375, 0, 0.1842], ["Ni", "4i", 0.3483, 0, 0.6583], ["Al", "2a", 0, 0, 0], ["Si", "2c", 0, 0, 0.5]]}}, "values": {"formation_energy_eV_per_atom": -0.438, "energy_above_hull_meV_per_atom": 89, "cohesive_energy_eV_per_atom": 4.92, "band_gap_eV": 0.0, "states_at_fermi_level_per_eV_per_atom": 0.56, "unenhanced_sommerfeld_coefficient_mJ_per_K2_per_mol_of_atoms": 1.31, "density_g_per_cm3": 7.34, "volume_Å3_per_atom": 10.93, "magnetic_order": "none", "dimensions_of_bonding": 3, "is_polar": false, "nearest_neighbours_Å": {"Ni–Si": 2.3, "Ni–Al": 2.41}, "neighbours": {"Ni1": "2 Si at 2.35 Å, 3 Al (2 at 2.47 and 1 at 2.82 Å) and 8 Ni at 2.51 to 2.72 Å", "Ni2": "2 Si at 2.30 Å, 2 Al at 2.41 Å and 8 Ni at 2.47 to 2.72 Å", "Al": "10 Ni (4 at 2.41, 4 at 2.47 and 2 at 2.82 Å) and 2 Al at 2.72 Å", "Si": "8 Ni (4 at 2.30 and 4 at 2.35 Å) and 2 Si at 2.72 Å"}, "shortest_distances_of_other_pairs_Å": {"Al–Si": 2.88}, "lowest_mixture_of_other_formulas": [{"formula": "Ni5Al2Si", "space_group": "Pbam", "share_of_atoms": 0.667, "formation_energy_eV_per_atom": -0.564, "structure_is_from": "Alexandria"}, {"formula": "Ni3Si", "space_group": "Pm-3m", "share_of_atoms": 0.333, "formation_energy_eV_per_atom": -0.437, "structure_is_from": "the Materials Project"}], "energy_above_that_mixture_meV_per_atom": 84}, "notes_on_the_results": {"notes": ["The crystal lies 89 meV per atom above another structure of this formula, one built by analogy with a form of Ni₄AlGe, in space group Pmc2_1. That structure has a formation energy of −0.527 eV per atom and 10.9 Å³ per atom, and is listed with 12 atoms in its primitive cell. On its own mesh of k-points, that structure's gap is zero in r²SCAN.", "No lower state came from starting with parallel or opposed spins."]}, "run_times": {"relaxation_and_ground_state": ["The learned potential PET-OMat, first guess at the structure, which DFT may not use (6 atoms): 9 s on 4 vCPUs (AMD EPYC).", "r²SCAN single point, 11 runs (6 atoms): from 5 s (525 k-points, light settings) to 40 s (525 k-points, spin-polarised, light settings) on 4 vCPUs, summing to 2.8 min.", "r²SCAN single point, 2 runs (12 atoms, spin-polarised, light settings): 8 s (280 k-points) and 8 s (300 k-points) on 16 vCPUs.", "r²SCAN relaxation (6 atoms, 600 k-points, 6 steps): 9 s on 16 vCPUs (Intel Xeon).", "r²SCAN single point with band energies (6 atoms, 800 k-points, bands at 869 k-points): 10 s on 16 vCPUs (Intel Xeon).", "Together these used 21 vCPU-minutes."]}}